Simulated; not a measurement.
{"formula": "Mn2SiO5", "space_group": "Pnnm", "property": "band gap", "method": {"name": "HSE06, without phonons or spin–orbit coupling", "program": "dft", "known_error": "In our tests on 44 magnetic insulators of 3d metals, HSE06 missed the measured gap, mostly an edge of absorption, by 0.7 eV on average, and was usually too wide."}, "notes": ["Excitations within a partly filled d shell can absorb light far below this gap.", "Coordinates of k are in the reciprocal axes of the conventional cell.", "The remaining notes are on the crystal's structure and ground state.", "r²SCAN+U can choose the wrong magnetic order, or give one to a crystal that really has none."], "caution": "The crystal's structure or ground state is in some doubt; see the notes after the results.", "values": {"band_gap_eV": 2.87, "gap_type": "indirect, but nearly direct", "valence_top_at": "Γ", "conduction_bottom_at": "zone-boundary point k = (0, 0.5, 0.5)", "least_direct_gap_eV": 2.89, "least_direct_gap_at": "Γ", "sizes_of_the_largest_moments_within_atomic_spheres_μB": {"Mn": 3.31}}, "structure": {"cell": {"a": 8.061, "b": 8.356, "c": 5.78}, "sites": [["Mn", "4e", 0, 0, 0.2463], ["Mn", "4g", 0.3609, 0.1213, 0], ["Si", "4g", 0.257, 0.7505, 0], ["O", "4g", 0.1335, 0.0781, 0], ["O", "4g", 0.3627, 0.5802, 0], ["O", "4g", 0.403, 0.8887, 0], ["O", "8h", 0.1472, 0.7674, 0.2317]], "relaxed_in": "r²SCAN+U (U = 1.7 eV on Mn)", "starting_structure": "a calculated one from the Alexandria database"}, "ground_state": {"method": "r²SCAN+U", "program": "dft", "energy_above_hull_meV_per_atom": 34, "band_gap_eV": 1.37, "magnetic_order": "antiferromagnetic", "kind_of_order_is_decided_in_this_method": false}, "notes_on_the_results": {"notes": ["The remaining notes are on the crystal's structure and ground state.", "The magnetic order is undecided, since the lowest states are too close to rank with confidence.", "The gap depends on the order: in r²SCAN+U and on the same k-points, another state, with a net moment of 2.0 μB per formula unit, has a gap that is 0.29 eV narrower.", "In its magnetic order, a distortion strains the crystal by up to 0.2% and shifts atoms by up to 0.01 Å, which is averaged out in the structure that is given."]}, "run_times": {"this_property": ["HSE06 single point with band energies (32 atoms, 24 k-points, bands at 5 k-points, spin-polarised): 1.9 min on 16 vCPUs (AMD EPYC)."]}}